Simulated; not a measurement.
{"formula": "YAgTeS", "space_group": "R-3m", "property": "dielectric response", "method": {"name": "r²SCAN perturbation theory for the field, and r²SCAN+rVV10 finite displacements for the vibrations, at 0 K", "program": "dft", "known_error": "In our tests against measurements, in r²SCAN, electronic permittivities over 5, in transition metals' compounds, were typically 16% too high (12 crystals), and static ones under 20 in those compounds were 13% off (10, mostly measured at room temperature)."}, "notes": ["The indices and the reflectance, at normal incidence, hold well below the gap and above the vibrations, and the polarisability is by Clausius and Mossotti's relation. A single permittivity is a mean over directions, and the single index and the reflectance follow from the mean electronic permittivity. The principal indices are listed lowest first, and the birefringence is their spread.", "Tensors have x along a and y in the plane of a and b, and a Born tensor is that of the atom at its site's listed position, with a row for each direction of the field.", "The listed frequencies are harmonic, at Γ and transverse, with each degenerate set given once. Stability away from Γ wasn't calculated.", "The values leave out spin–orbit coupling.", "The remaining notes are on the crystal's structure and ground state.", "r²SCAN+rVV10 puts Cu's and Ag's filled d levels too high, so such a compound's gap is typically 0.6 to 1.1 eV too narrow, and can close.", "With spin–orbit coupling a gap in r²SCAN+rVV10 is usually too narrow, so it needn't be nearer the real one than the gap without."], "values": {"static_permittivity": 16.5, "electronic_permittivity": 8.22, "ionic_permittivity": 8.28, "refractive_index": 2.87, "principal_refractive_indices": [2.844, 2.844, 2.913], "birefringence": 0.069, "reflectance_below_the_gap": 0.233, "electronic_polarisability_Å3_per_formula_unit": 17.1, "static_permittivity_tensor": [[17.3, 0, 0], [0, 17.3, 0], [0, 0, 15.0]], "electronic_permittivity_tensor": [[8.09, 0, 0], [0, 8.09, 0], [0, 0, 8.49]], "born_charges_e": [{"site": "Ag", "mean": 1.17, "tensor": [[1.22, 0, 0], [0, 1.22, 0], [0, 0, 1.07]]}, {"site": "Y", "mean": 4.13}, {"site": "Te", "mean": -2.5, "tensor": [[-2.58, 0, 0], [0, -2.58, 0], [0, 0, -2.33]]}, {"site": "S", "mean": -2.8, "tensor": [[-2.77, 0, 0], [0, -2.77, 0], [0, 0, -2.87]]}], "infrared_active_frequencies_cm-1": [59, 85, 97, 133, 254, 262], "permittivity_that_each_adds": [0.1, 4.13, 0.01, 1.24, 0.91, 1.89], "other_optical_frequencies_cm-1": [47, 82, 90, 106, 125, 174, 257, 285], "highest_polar_longitudinal_frequency_cm-1": 308}, "structure": {"cell": {"a": 4.49, "c": 34.896}, "sites": [["Ag", "6c", 0, 0, 0.1886], ["Y", "6c", 0, 0, 0.3836], ["Te", "6c", 0, 0, 0.1076], ["S", "6c", 0, 0, 0.3039]], "relaxed_in": "r²SCAN+rVV10", "starting_structure": "a calculated one from the Alexandria database"}, "ground_state": {"method": "r²SCAN+rVV10", "program": "dft", "energy_above_hull_meV_per_atom": 28, "magnetic_order": "none"}, "notes_on_the_results": {"notes": ["Of the 8.28 that the ions add to the mean permittivity, 4.13 comes from the vibration at 85 cm⁻¹ (kinetic energy 63% Te and 22% Y), 1.89 from that at 262 cm⁻¹ (76% S and 24% Y) and 1.24 from that at 133 cm⁻¹ (62% Te, 19% Ag and 18% Y). The polar vibrations' mean frequency, weighted by what each adds and taken over inverse squares, is 110 cm⁻¹.", "The lowest optical vibration's kinetic energy is 48% Te and 44% Ag, and the highest one's 86% S and 14% Y.", "The structure's symmetry forbids piezoelectricity."]}, "run_times": {"this_property": ["r²SCAN+rVV10 finite-difference Γ-point phonons with their ground state (8 atoms, 100 k-points): 21 s on 16 vCPUs (AMD EPYC).", "r²SCAN DFPT permittivity and Born charges with their ground state (8 atoms, 100 k-points, further k-points of its own for the field's response): 24 s on 16 vCPUs (AMD EPYC).", "Together these used 12 vCPU-minutes."]}}